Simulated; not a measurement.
{"formula": "TlFe2S2", "space_group": "Cmcm", "property": "surface energy and band edges", "of": {"face": "(0 4 1)", "terminations": ["half a plane of Tl, with S at 0.10 Å beneath it as cut", "half a plane of Tl, with S at 0.43 Å beneath it as cut"]}, "method": {"name": "r²SCAN on a slab, with HSE06 for the band edges that are marked so", "program": "dft", "known_error": "Magnets with a gap are untested, and on ten faces of other crystals ionisation energies were on average 0.8 eV too low in r²SCAN and 0.4 eV off in HSE06, and up to 1.7 and 1.1 too low."}, "notes": ["The slab was started in the crystal's magnetic order, and no other was tried at the face.", "The band edges given are the crystal's own.", "The surface stress is rough: in our test on one face of a metal, it went from 0.8 to 1.9 N/m with the mesh and the thickness.", "The moments are sizes, for each element's outermost atoms, however deep those lie. Each is within a sphere whose radius is about 0.4 of its atom's shortest bond, so a change in that bond at the face changes the value by that alone.", "The cut leaves half of one plane on each side, and a face that ends in a whole plane can have very different values.", "The cut breaks 17.7 Tl–S (3.24 to 3.48 Å) and 5.9 Fe–S (2.34 to 2.38 Å) bonds per nm², besides 2.9 Fe–Fe (2.66 Å) and 2.9 Tl–Tl (3.78 Å) contacts, for the two new faces together.", "The slab's two sides differ, so its energy and stress are their means, and any pair of numbers is in the order of the terminations.", "The slab's atoms weren't shaken in DFT, so any distortion that orders the orbitals at the face may have been missed. In our tests with a U on six faces whose ions have a choice of orbitals, shaking lowered two surface energies, by 12 and 23%.", "The slab is bare and stoichiometric. A learned potential (PET-OMat) chose its cut and starting positions, from which r²SCAN relaxed it, with its middle held. A reconstruction may have been missed.", "The remaining notes are on the crystal's structure and ground state.", "In square sheets of Fe in tetrahedra, r²SCAN gives moments that are too large, and often a gap. Real crystals with such sheets are mostly metals, with smaller moments or, as in FeSe and LiFeAs, no magnetic order.", "r²SCAN can choose the wrong magnetic order, or give one to a crystal that really has none.", "r²SCAN puts the magnetic metals Cr, Fe and Co too low in energy beside many of their compounds, so this crystal's energy above the hull may be too high."], "caution": "Some of these results are doubtful; see the notes after them.", "values": {"mean_surface_energy_J_per_m2": 0.52, "ionisation_energy_eV": [3.87, 3.75], "electron_affinity_eV": [3.61, 3.49], "ionisation_energy_hse06_eV": [4.5, 4.08], "electron_affinity_hse06_eV": [3.22, 2.8], "work_function_eV": [3.84, 3.73], "mean_tensile_surface_stress_averaged_over_directions_N_per_m": 0.4, "outer_atoms_move_out_from_slab_middle_A": [{"Tl": -0.12}, {"Tl": -0.22}], "moment_within_spheres_of_topmost_atoms_μB": [{"Fe": 2.94}, {"Fe": 2.95}], "their_moment_within_spheres_in_the_crystal_μB": [{"Fe": 2.94}, {"Fe": 2.94}]}, "structure": {"cell": {"a": 5.352, "b": 13.773, "c": 5.327}, "sites": [["Tl", "4c", 0, 0.2444, 0.25], ["Fe", "8e", 0.2325, 0, 0], ["S", "4c", 0, 0.5935, 0.25], ["S", "4c", 0, 0.8894, 0.25]], "relaxed_in": "r²SCAN", "starting_structure": "a calculated one from the Materials Project", "slab": {"atoms": 120, "thickness_A": 17.4, "surface_cell": {"a": 10.7, "b": 12.96, "gamma": 101.9}}}, "ground_state": {"method": "r²SCAN", "program": "dft", "energy_above_hull_meV_per_atom": 19, "magnetic_order": "antiferromagnetic", "kind_of_order_is_decided_in_this_method": false}, "notes_on_the_results": {"notes": ["Relaxing moves Tl atoms by up to 2.7 Å, so the values are of a face that has rearranged, and may no longer end as it was cut.", "The slab has next to no gap. That may be because its faces have states of their own or charge passes between them, but also because its d or f electrons have filled other orbitals than in the crystal, so all its values are doubtful.", "HSE06 was run on a mesh that is coarse for a slab with no gap, so its band edges are less sure.", "The values leave out spin–orbit coupling, which takes the crystal's gap from 0.26 to 0.21 eV, and can move both band edges.", "Another cut of this face gives 0.52 J/m², as the mean of its two sides.", "The remaining notes are on the crystal's structure and ground state.", "The crystal's relaxation began in space group I4/mmm with 5 atoms in the primitive cell, and didn't keep that symmetry.", "The magnetic order is undecided, since the states that were compared may fill their orbitals differently.", "Against the structure on which the magnetic orders were first compared, the lowest one's relaxation strains the crystal by up to 2.0% and shifts atoms by up to 0.16 Å."]}, "run_times": {"this_property": ["The learned potential PET-OMat, first guess at the structure, which DFT may not use (20 atoms): 7 s on 4 vCPUs (Intel Xeon).", "The learned potential PET-OMat, screening and relaxations of candidate slabs, 6 runs: from 16 s (at most 96 atoms) to 8.7 min (at most 96 atoms, 10 faces) on 16 vCPUs (AMD EPYC), summing to 23 min.", "r²SCAN relaxation in a fixed cell, 12 runs (spin-polarised, cell with vacuum): from 4.9 min (60 atoms, 21 k-points, 5 steps) to 21 min (80 atoms, 12 k-points, 9 steps) on 16 vCPUs (Intel Xeon), summing to 2.3 h.", "r²SCAN relaxation in a fixed cell, 2 runs (12 k-points, spin-polarised, cell with vacuum, 7 steps): 12 min (160 atoms) and 22 min (120 atoms) on 32 vCPUs (Intel Xeon).", "r²SCAN single point, 20 runs (spin-polarised): from 21 s (20 atoms, 108 k-points) to 15 min (80 atoms, 30 k-points, cell with vacuum) on 16 vCPUs (Intel Xeon), summing to 2.0 h.", "r²SCAN single point, 3 runs (spin-polarised, cell with vacuum): from 17 min (160 atoms, 24 k-points) to 41 min (120 atoms, 30 k-points) on 32 vCPUs (Intel Xeon), summing to 78 min.", "r²SCAN single point with band energies, 3 runs (spin-polarised): from 9 s (20 atoms, 60 k-points, bands at 1 k-point) to 36 min (100 atoms, 44 k-points, bands at 18 k-points, cell with vacuum) on 16 vCPUs (Intel Xeon), summing to 64 min.", "r²SCAN single point with band energies (20 atoms, 24 k-points, bands at 1 k-point, spin-polarised): 27 s on 4 vCPUs (Intel Xeon).", "r²SCAN single point with band energies, 2 runs (bands at 14 k-points, spin-polarised, cell with vacuum): 22 min (160 atoms, 24 k-points) and 27 min (120 atoms, 30 k-points) on 32 vCPUs (Intel Xeon).", "HSE06 single point with band energies (20 atoms, 24 k-points, bands at 7 k-points, spin-polarised): 1.9 min on 16 vCPUs (Intel Xeon).", "HSE06 single point, 5 runs (spin-polarised, cell with vacuum): from 13 min (80 atoms, 4 k-points) to 42 min (100 atoms, 4 k-points) on 32 vCPUs, summing to 1.9 h.", "Together these used 239 vCPU-hours.", "These runs were for 5 cuts of its faces together."]}}